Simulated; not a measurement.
{"formula": "ScMnGa2", "space_group": "Cmcm", "property": "relaxed structure and formation energy", "method": {"name": "r²SCAN", "program": "dft", "known_error": "On magnetic metals in our tests, it missed measured formation enthalpies by 0.08 eV per atom and volumes by 2% on average. Its competing phases and elements may have used any of our builds. Put on one zero, their energies agreed within 0.13 meV per atom in nine of ten, but about one magnetic run in fifty ended in another state."}, "notes": ["A learned potential took the relaxation's first steps, and DFT finished it. No distortion of lower symmetry was looked for, except any that an order of spins or orbitals brings, so the crystal may be unstable against one.", "The hull is built from a list of measured and predicted phases of these elements, in the same method. Most of those were relaxed by a learned potential and then loosely by DFT, which in a few left the potential's cell as it was.", "In our tests the cohesive energies of 22 transition metals missed by 0.4 eV per atom on average, and a compound carries its elements' errors in proportion.", "The states at the Fermi level are averaged over about 0.1 eV.", "The formation energy is relative to hcp Sc (ferromagnetic in r²SCAN, unlike the real metal; the moments lower that metal by about 40 meV per Sc atom), antiferromagnetic δ-Mn (lower in r²SCAN than its usual form) and α-Ga.", "Our list of phases has no other structure of this formula, so none was compared.", "r²SCAN can give a metal moments that are too large, or that the real one lacks, and can choose the wrong order."], "values": {"formation_energy_eV_per_atom": -0.491, "energy_above_hull_meV_per_atom": 3, "cohesive_energy_eV_per_atom": 3.72, "band_gap_eV": 0.0, "states_at_fermi_level_per_eV_per_atom": 0.5, "unenhanced_sommerfeld_coefficient_mJ_per_K2_per_mol_of_atoms": 1.19, "density_g_per_cm3": 5.88, "volume_Å3_per_atom": 16.9, "magnetic_order": "ferromagnetic", "kind_of_order_is_decided_in_this_method": true, "net_moment_μB_per_formula_unit": 3.18, "dimensions_of_bonding": 3, "is_polar": false, "nearest_neighbours_Å": {"Ga–Ga": 2.51, "Mn–Ga": 2.56, "Sc–Ga": 2.87}, "neighbours": {"Sc": "10 Ga (4 at 2.87, 4 at 3.18 and 2 at 3.33 Å), 3 Mn (1 at 2.90 and 2 at 3.06 Å) and 2 Sc at 3.50 Å [2 more Mn at 3.43 Å]", "Mn": "6 Ga (2 at 2.56 and 4 at 2.59 Å) and 3 Sc (1 at 2.90 and 2 at 3.06 Å)", "Ga": "2 Ga at 2.51 and 2.62 Å, 3 Mn (1 at 2.56 and 2 at 2.59 Å) and 5 Sc (2 at 2.87, 2 at 3.18 and 1 at 3.33 Å)"}, "shortest_distances_of_other_pairs_Å": {"Mn–Mn": 3.88}, "lowest_mixture_of_other_formulas": [{"formula": "Sc3Ga5", "space_group": "Pnma", "share_of_atoms": 0.667, "formation_energy_eV_per_atom": -0.655, "structure_is_from": "the Materials Project"}, {"formula": "Mn3Ga", "space_group": "I4/mmm", "share_of_atoms": 0.333, "formation_energy_eV_per_atom": -0.172, "structure_is_from": "the Materials Project"}], "energy_above_that_mixture_meV_per_atom": 3}, "structure": {"cell": {"a": 4.193, "b": 10.255, "c": 6.29}, "sites": [["Sc", "4c", 0, 0.0748, 0.25], ["Mn", "4c", 0, 0.7919, 0.25], ["Ga", "8f", 0, 0.3759, 0.0507]], "relaxed_in": "r²SCAN", "before_relaxation": {"source": "a guess, made by putting other elements into another crystal's structure, and relaxing or resizing it with learned potentials", "space_group": "Cmcm", "cell": {"a": 4.189, "b": 10.504, "c": 6.295}, "sites": [["Sc", "4c", 0, 0.0718, 0.25], ["Mn", "4c", 0, 0.7897, 0.25], ["Ga", "8f", 0, 0.3801, 0.0502]]}}, "notes_on_the_results": {"notes": ["The relaxed crystal is itself among the listed phases, one built by analogy with a form of ScNiGa₂."]}, "run_times": {"relaxation_and_ground_state": ["The learned potential PET-OMat, first guess at the structure, which DFT may not use (8 atoms): 10 s on 4 vCPUs (AMD EPYC).", "r²SCAN single point, 4 runs (8 atoms, spin-polarised): from 10 s (72 k-points) to 25 s (320 k-points, light settings) on 4 vCPUs (AMD EPYC), summing to 72 s.", "r²SCAN single point, 10 runs (spin-polarised): from 11 s (16 atoms, 160 k-points, light settings) to 44 s (32 atoms, 96 k-points, light settings) on 16 vCPUs (AMD EPYC), summing to 2.8 min.", "r²SCAN relaxation, 3 runs (spin-polarised, 6 steps): from 18 s (8 atoms, 300 k-points) to 35 s (16 atoms, 180 k-points) on 16 vCPUs (AMD EPYC), summing to 83 s.", "r²SCAN single point with band energies (8 atoms, 672 k-points, bands at 261 k-points, spin-polarised): 20 s on 16 vCPUs (AMD EPYC).", "Together these used 78 vCPU-minutes."]}}